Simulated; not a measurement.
{"formula": "Tm2S2ICl", "space_group": "Pmm2", "property": "refractive index and optical absorption", "method": {"name": "r²SCAN+rVV10 by independent particles, moved to HSE06's gap, without excitons, local fields, phonons or spin–orbit coupling", "program": "our DFT code", "known_error": "We have no test with 4f electrons held in the core, and in our tests on 54 other crystals with direct gaps over 1.2 eV, it missed the refractive index measured below the gap by 3% on average."}, "notes": ["Local fields would lower the index and the absorption most for light polarised perpendicular to its layers. In our tests on four layered semiconductors, that index less the one within the layers was 0.2 to 0.6 too high, so a large birefringence may be half the real one, and a small one many times too small or of the wrong sign. If p, d or f levels of I form a band edge, spin–orbit coupling mixes them, which can brighten a weak or forbidden transition, though not one that parity forbids, and can shrink the spread between polarisations. The 4f electrons of Tm are held in the core, so every transition from or to them is missing, and the real crystal can absorb light below these onsets.", "The onsets share the error of HSE06's gap. In our tests on six semiconductors with 4f electrons in the core, HSE06's gap was narrower than the measured one, mostly an edge of absorption, by 0.35 eV on average and by up to 0.6.", "The remaining notes are on the crystal's structure and ground state.", "Tm is calculated as trivalent, with its 4f electrons held in the core, so their moment and levels are left out. Its PAW file is pslibrary's, regenerated with an added f projector that was set by agreement with VASP.", "Tm's empty 4f level may really lie below the conduction band, and narrow the gap.", "The gap in r²SCAN+rVV10 is usually too narrow, unless a real 4f level lies inside it.", "With spin–orbit coupling a gap in r²SCAN+rVV10 is usually too narrow, so it needn't be nearer the real one than the gap without.", "The ground state's values with spin–orbit coupling are our DFT code's without it, plus the changes that VASP finds in r²SCAN, since our DFT code can't add it with our PAW files that hold 4f electrons in the core."], "caution": "Some of these results are doubtful; see the notes after them.", "values": {"refractive_index_at_long_wavelengths": 2.15, "electronic_permittivity": 4.61, "refractive_index_at_589_nm": 2.24, "refractive_index_at_589_nm_by_polarisation": {"along a": 2.27, "along b": 2.28, "along c": 2.17}, "birefringence_at_long_wavelengths": 0.083, "birefringence_at_589_nm": 0.106, "abbe_number": 17, "onset_of_direct_absorption_at_1_per_μm_eV": 3.7, "onset_above_band_gap_eV": 0.21, "onset_of_direct_absorption_at_10_per_μm_eV": 4.13, "direct_absorption_at_589_nm_per_μm": 0, "efficiency_of_an_ideal_solar_cell_0.5_μm_thick_by_direct_absorption_percent": 0.7}, "structure": {"cell": {"a": 3.992, "b": 5.275, "c": 8.215}, "sites": [["Tm", "1a", 0, 0, 0], ["Tm", "1d", 0.5, 0.5, 0.2681], ["S", "1b", 0, 0.5, 0.0493], ["S", "1c", 0.5, 0, 0.2231], ["I", "1b", 0, 0.5, 0.5359], ["Cl", "1c", 0.5, 0, 0.7932]], "relaxed_in": "r²SCAN+rVV10", "starting_structure": "a calculated one from the Open Quantum Materials Database"}, "ground_state": {"method": "r²SCAN+rVV10", "program": "our DFT code", "energy_above_hull_meV_per_atom": 7, "magnetic_order_without_4f_moments": "none"}, "notes_on_the_results": {"notes": ["Every transition is moved up by 0.56 eV, which makes the least direct gap 3.49 eV, as in HSE06. That is also its band gap.", "The transition across r²SCAN+rVV10's least direct gap, at Γ, is weak: its Kane energy 2|p|²/m is 0.47 eV, as a mean over polarisations (1.4 along a, 0.00 along b and 0.00 along c). The first transition at that point whose mean Kane energy is 1 eV or more lies 0.58 eV higher.", "Some polarisation reaches 1 per μm at 3.53 eV, and at 4.06 eV all of them do, a spread of 0.52 eV. By axis, it is first reached at 3.53 eV along a, 4.06 eV along b and 3.94 eV along c.", "Up to 10 eV, the mean ε₂, smoothed by 0.1 eV, has peaks of 6.6 at 4.7 eV, 5.5 at 6.4 eV and 6.6 at 9.0 eV.", "Spin–orbit coupling, which is left out, narrows the least direct gap by an estimated 0.14 eV, and may move the onsets by as much.", "The remaining notes are on the crystal's structure and ground state.", "The ground state's band edges weren't searched for again with spin–orbit coupling, so its gap with that may be too wide."]}, "run_times": {"this_property": ["Our DFT code, HSE06 single point with band energies (6 atoms, 64 k-points, bands at 1 k-point): 32 s on 16 vCPUs (Intel Xeon).", "Our DFT code, r²SCAN+rVV10 single point with independent-particle optics (6 atoms, 108 k-points, 71 bands, k·p interpolation between the k-points): 89 s on 4 vCPUs (Intel Xeon).", "Our DFT code, r²SCAN+rVV10 single point with independent-particle optics (6 atoms, 108 k-points, 1 k-point for the optics, 24 empty bands): 52 s on 4 vCPUs (Intel Xeon).", "Together these used 18 vCPU-minutes."]}}